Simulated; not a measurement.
{"formula": "K2ThSeS2", "space_group": "C2/m", "property": "point defect", "of": {"defect": "Y on Th's site"}, "method": {"name": "HSE06 supercell at one k-point, with the atoms held where r²SCAN+rVV10 left them after a search in PBEsol, and corrected for its size", "program": "VASP 6.6.1, with our DFT code for the band gap and the permittivities, and pydefect 0.10.1 for the correction", "known_error": "Only two deep acceptors' levels were checked, which were 0.06 and 0.13 eV deeper than measured; it binds localised holes less deeply than our study in r²SCAN, by up to 2 eV in the widest gaps."}, "notes": ["Charges from +3 to −1 were calculated, in a supercell of 48 atoms whose images lie 11.7 Å apart. There, at one mean-value k-point, away from Γ, VASP relaxed 14 defect structures with PBEsol, and then, with r²SCAN+rVV10, the best at each charge that the defect held. A relaxation stops, often at its first step in the second functional, once it is predicted to gain under 4 meV more in the first or 8 meV in the second, and that gain is counted. One that runs out of steps may have up to 50 meV left. The size correction (after Kumagai and Oba) uses a static permittivity of 7.9 to 12.6 by axis.", "This Y has no valence electron left to give once the defect's charge is −1, so at +1 the further holes are on the host's atoms. Only the nearest neighbours are listed, so longer bonds may be left out.", "The remaining notes are on the crystal's structure and ground state.", "The gap in r²SCAN+rVV10 is typically 20 to 30% too narrow, by our tests."], "caution": "Some of these results are doubtful; see the notes after them.", "values": {"host_band_gap_eV": 3.66, "stable_charges": [1, -1], "transition_levels": [{"charges": "+1/-1", "above_valence_band_eV": 1.0, "below_conduction_band_eV": 2.66}]}, "structure": {"cell": {"a": 7.461, "b": 12.997, "c": 7.827, "beta": 109.2}, "sites": [["K", "2a", 0, 0, 0], ["K", "2d", 0, 0.5, 0.5], ["K", "4g", 0, 0.3378, 0], ["Th", "4h", 0, 0.1721, 0.5], ["Se", "4i", 0.2124, 0, 0.7196], ["S", "8j", 0.2424, 0.1845, 0.291]], "relaxed_in": "r²SCAN+rVV10", "starting_structure": "a calculated one, made by putting other elements into a structure from the Materials Project or the Crystallography Open Database and relaxing it with the learned potential PET-OMat"}, "ground_state": {"method": "r²SCAN+rVV10", "program": "our DFT code", "energy_above_hull_meV_per_atom": 6, "magnetic_order": "none"}, "notes_on_the_results": {"notes": ["VASP then ran HSE06 on four of the defect's structures and on the perfect cell, with the atoms held. Those are the states that were stable in r²SCAN or might become so, and the hybrid hasn't tested any other charge. The valence-band top is the perfect cell's highest level, moved by r²SCAN's step from its k-point to the true top, and the gap of 3.7 eV is HSE06's by our DFT code. These values leave out spin–orbit coupling, which narrows the ground state's gap by 0.06 eV.", "As the Fermi level rises through the gap, the defect's charge goes from +1 to −1. (+1/−1) lies 1.00 eV above the valence-band top and 2.66 eV below the conduction-band bottom. It takes more than one electron at once (negative U), and there the charge 0 lies 0.23 eV higher.", "Counting from the valence-band top, the study from r²SCAN+rVV10's energies, in the same gap, has (+1/0) unsettled at 0.50 eV; (0/−1) at 1.06 eV. That study's energy at a charge of 0 isn't plain r²SCAN's, whose self-interaction tends to spread a carrier. The trapped hole's energy is taken from its orbital, as calculated in the same structure without that carrier.", "At a charge of −1, it has 4 S at 2.77 to 2.81 Å and 2 Se at 2.93 Å, where Th had 4 S at 2.79 to 2.81 Å and 2 Se at 2.95 Å. At a charge of +1, it has 4 S at 2.63 to 2.80 Å and 2 Se at 2.75 to 2.88 Å, where Th had 4 S at 2.79 to 2.81 Å and 2 Se at 2.95 Å, and lies 0.5 Å off the site, and 2 S atoms have moved 0.8 Å towards the defect's site, and two S have formed a bond of 2.14 Å.", "With self-interaction taken out, the study in r²SCAN traps a hole 1.06 eV from the valence-band top, at a charge of 0. Methods can differ by half an eV or more on such a carrier, even on one structure.", "Much of the conduction-band bottom lies on Th, whose 5f levels r²SCAN+rVV10 misplaces, so the defect's levels are less sure than usual.", "HSE06 often makes so wide a gap too narrow, by a few tenths of an eV or, in the widest, by over 2 eV, so levels may lie further from one edge or both than is given, and one just inside the true gap may be missed."]}, "run_times": {"this_property": ["Our DFT code, r²SCAN single point, 2 runs (12 atoms): 9 s (3×3×3 k-mesh) and 28 s (108 k-points) on 4 vCPUs (Intel Xeon).", "Our DFT code, r²SCAN single point with band energies (12 atoms, 3×3×3 k-mesh, bands at 69 k-points): 14 s on 16 vCPUs (Intel Xeon).", "Our DFT code, r²SCAN single point with band energies, 2 runs (12 atoms): 16 s (3×3×3 k-mesh, bands at 10 k-points) and 23 s (4×4×4 k-mesh, bands at 4 k-points) on 4 vCPUs (Intel Xeon).", "Our DFT code, HSE06 single point with band energies (12 atoms, 20 k-points, bands at 1 k-point): 59 s on 16 vCPUs (Intel Xeon).", "Our DFT code, r²SCAN DFPT Γ-point phonons, permittivity and Born charges with their ground state (12 atoms, 3×3×3 k-mesh, further k-points of its own for the field's response): 19 s on 16 vCPUs (AMD EPYC).", "pydefect, finite-size charge corrections, 22 runs: 2 to 3 s each on 4 vCPUs, summing to 59 s.", "Its runs, timed or not, include those on the perfect crystal, and the semilocal search for the defect's structures."]}}